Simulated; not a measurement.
{"material": "amorphous In₇₀Zn₁₆Si₁₄ oxide", "family": "amorphous oxide semiconductors", "design": {"base": "In", "second": "Zn", "second_percent": 16, "third": "Si", "third_percent": 14, "fourth": null, "fourth_percent": 0}, "nominal_atomic_percent": {"In": 28.11, "O": 59.84, "Si": 5.62, "Zn": 6.43}, "method": "One cell of this glass, which learned potentials quenched from the melt and DFT then relaxed. One cell's values scatter about the glass's. Springs kept the hot anions from pairing. So fast a quench leaves more disorder than a real glass has, and the composition may really crystallise or unmix. VASP then calculated the cells in r²SCAN+rVV10 at one k-point, without spin. A cell counts as relaxed if no force is over 0.15 eV/Å. A learned potential proposes how the ions follow a strain or a field, and directions in which it slides are pinned. That can leave one cell's modulus a fifth too high. The moduli are Voigt's averages, an upper bound. Neighbours are counted within 1.32 times the cation's usual distance to its three nearest anions, and their means are over the cations. The mean bond length averages each kind of bond's median. The formation energy is from the elements' crystals and molecules, whose runs had their own cutoff and k-meshes, with no correction. The electrons' responses are plain r²SCAN's. The spectrum is of independent electrons on a finer mesh, with the empty bands raised by HSE06's shift. Tauc's line is fitted where α is 30,000 to 200,000 per cm, and no gap is given where it ends well below the cells' lowest transitions. The index is at 633 nm, from ε∞ in a finite field, with that spectrum's dispersion.", "check_against_measurements": {"summary": "Against measurements on dense films and bulk glasses of oxides and oxynitrides, this method's mean error, and its root-mean-square error in a change, were: density 1% low and 5% (45 cases); Young's modulus 18% low and 21% (29 cases); index 1% high and 3% (34 cases); dielectric constant κ 3% low and 37% (76 cases); Tauc gap 13% low and 23% (31 cases, and 1 with no value). Over amorphous materials of all sorts, they were 1% high and 2% for 50 bond lengths, and 1% high and 13% for 53 coordination numbers. No formation energy or thermal conductivity was compared.", "properties": {"density": {"bar": "met", "least_change_taken_as_resolved": "12%"}, "Young's modulus": {"bar": "missed, with an error in a change of 21% (23% among films), against a bar of 11% and 64% for predicting no change", "least_change_taken_as_resolved": "26%"}, "refractive index": {"bar": "missed, with an error in a change of 4.1% among films, against a bar of 3.5% and 19% for predicting no change", "least_change_taken_as_resolved": "7%"}, "dielectric constant κ": {"bar": "missed, with an error in a change of 37% (45% among films), against a bar of 15% and 90% for predicting no change", "least_change_taken_as_resolved": "57%"}, "mean bond length": {"bar": "missed, with an error in a change of 2.7% among films, against a bar of 2% and 22% for predicting no change", "least_change_taken_as_resolved": "4%"}, "mean coordination number": {"bar": "missed, with an error in a change of 13% (15% among films), against a bar of 10% and 69% for predicting no change", "least_change_taken_as_resolved": "17%"}}}, "atoms_in_the_cell": {"In": 28, "O": 60, "Si": 6, "Zn": 6}, "density_g_per_cm3": 6.155, "youngs_modulus_gpa": 106.953, "mean_coordination": 5.2, "mean_bond_length_angstrom": 2.082, "formation_energy_ev_per_atom": -1.967, "bulk_modulus_gpa": 92.506, "shear_modulus_gpa": 40.906, "failures": [], "structure_from_the_learned_potential": {"cubic_cell_side_angstrom": 10.933, "positions_angstrom": {"In": [[3.969, 1.639, 0.987], [2.714, 9.27, 6.777], [5.724, 8.721, 9.003], [6.633, 5.434, 3.811], [3.635, 7.228, 3.74], [8.832, 7.811, 6.693], [7.147, 0.032, 0.341], [0.647, 8.388, 4.439], [4.435, 5.061, 1.118], [1.983, 0.983, 4.286], [9.469, 10.715, 2.666], [10.02, 2.573, 4.129], [10.019, 9.191, 10.068], [1.64, 4.136, 2.667], [2.176, 3.109, 6.419], [4.697, 2.616, 4.269], [9.658, 6.061, 1.49], [1.801, 6.075, 7.172], [1.478, 4.304, 10.403], [7.721, 3.039, 6.558], [7.306, 3.079, 1.575], [6.948, 5.843, 9.249], [5.907, 8.189, 5.822], [8.171, 0.08, 7.864], [6.109, 2.775, 9.337], [5.287, 10.439, 2.986], [0.295, 1.037, 7.895], [0.563, 1.09, 0.718]], "O": [[5.888, 0.803, 4.778], [9.59, 9.386, 7.916], [2.674, 3.24, 4.308], [8.174, 4.806, 2.443], [3.318, 4.672, 7.184], [6.53, 1.524, 7.562], [4.718, 8.948, 4.274], [8.903, 1.816, 2.491], [6.926, 7.687, 7.606], [9.037, 6.179, 7.985], [8.94, 10.076, 0.762], [3.707, 0.941, 3.006], [3.927, 8.525, 10.159], [3.07, 5.877, 10.456], [7.401, 10.026, 6.105], [9.072, 4.203, 5.483], [5.955, 1.136, 1.616], [6.019, 4.398, 10.765], [5.533, 3.762, 2.619], [10.667, 0.216, 9.796], [2.235, 8.512, 2.701], [9.752, 7.13, 10.395], [9.795, 9.463, 4.373], [2.926, 3.442, 0.885], [1.648, 10.089, 5.214], [6.024, 9.277, 1.337], [7.022, 10.242, 9.385], [2.462, 0.509, 0.074], [8.057, 7.544, 1.905], [0.753, 1.991, 2.791], [0.065, 2.798, 10.701], [3.575, 1.513, 5.98], [0.52, 10.318, 2.05], [5.589, 6.708, 2.077], [7.491, 10.298, 3.489], [6.152, 3.816, 5.285], [9.226, 1.941, 7.973], [7.618, 7.214, 4.909], [2.06, 10.599, 8.263], [10.324, 6.788, 5.441], [0.488, 5.498, 8.971], [8.466, 1.376, 5.242], [5.071, 6.317, 5.119], [1.703, 2.557, 8.431], [6.567, 4.293, 7.916], [3.133, 5.601, 2.666], [4.644, 1.509, 9.89], [6.694, 7.438, 10.574], [4.867, 6.635, 8.654], [10.761, 7.755, 2.391], [0.614, 4.66, 6.327], [7.689, 2.083, 10.625], [2.394, 7.617, 8.376], [2.243, 7.458, 5.56], [4.749, 9.56, 7.178], [8.936, 4.762, 10.073], [0.506, 1.794, 5.753], [0.523, 5.129, 1.166], [10.824, 4.634, 3.815], [1.041, 8.668, 0.101]], "Si": [[10.398, 5.151, 5.302], [7.407, 0.198, 4.901], [0.969, 8.734, 1.714], [9.881, 5.89, 9.322], [3.529, 7.07, 9.469], [6.578, 7.734, 1.241]], "Zn": [[5.095, 4.998, 6.621], [5.053, 0.553, 6.71], [2.36, 9.717, 10.065], [8.471, 8.299, 3.601], [2.958, 1.285, 9.091], [9.338, 2.793, 9.816]]}}, "structure_relaxed_by_dft": {"cubic_cell_side_angstrom": 10.851, "positions_angstrom": {"In": [[3.914, 1.571, 0.948], [2.731, 9.183, 6.683], [5.724, 8.703, 9.005], [6.62, 5.354, 3.86], [3.659, 7.158, 3.702], [8.822, 7.854, 6.612], [7.191, 0.062, 0.445], [0.655, 8.303, 4.388], [4.402, 5.019, 1.123], [1.899, 0.952, 4.193], [9.472, 10.671, 2.768], [9.867, 2.627, 4.036], [9.89, 9.153, 9.985], [1.604, 4.095, 2.61], [2.101, 3.052, 6.364], [4.629, 2.589, 4.228], [9.628, 6.028, 1.505], [1.734, 6.023, 7.104], [1.49, 4.212, 10.272], [7.66, 3.02, 6.521], [7.227, 3.103, 1.522], [6.945, 5.828, 9.138], [5.868, 8.093, 5.862], [8.11, 0.108, 7.834], [6.043, 2.752, 9.281], [5.2, 10.338, 2.978], [0.258, 0.927, 7.736], [0.497, 1.04, 0.679]], "O": [[5.805, 0.784, 4.746], [9.633, 9.417, 7.788], [2.61, 3.196, 4.257], [8.135, 4.774, 2.434], [3.23, 4.598, 7.175], [6.467, 1.488, 7.537], [4.684, 8.884, 4.326], [8.757, 1.795, 2.454], [6.958, 7.671, 7.637], [9.058, 6.17, 7.837], [8.995, 10.049, 0.855], [3.63, 0.907, 2.963], [3.921, 8.428, 10.09], [3.088, 5.788, 10.341], [7.34, 9.944, 6.084], [8.918, 4.242, 5.374], [5.887, 1.14, 1.619], [5.989, 4.345, 10.72], [5.495, 3.756, 2.629], [10.488, 0.275, 9.682], [2.378, 8.454, 2.571], [9.649, 7.097, 10.294], [9.709, 9.371, 4.424], [2.909, 3.387, 0.864], [1.633, 9.991, 5.148], [5.984, 9.215, 1.333], [7.19, 10.064, 9.434], [2.397, 0.479, 0.032], [8.034, 7.502, 1.881], [0.664, 1.993, 2.739], [0.014, 2.819, 10.726], [3.495, 1.473, 5.95], [0.611, 10.261, 2.136], [5.554, 6.669, 2.141], [7.432, 10.2, 3.463], [6.073, 3.75, 5.281], [9.152, 1.977, 7.854], [7.566, 7.144, 4.909], [2.017, 10.491, 8.155], [10.285, 6.775, 5.399], [0.513, 5.46, 8.898], [8.381, 1.379, 5.181], [5.036, 6.253, 5.133], [1.598, 2.513, 8.381], [6.517, 4.259, 7.868], [3.098, 5.54, 2.656], [4.6, 1.438, 9.776], [6.59, 7.332, 10.526], [4.848, 6.569, 8.499], [10.767, 7.708, 2.404], [0.551, 4.587, 6.264], [7.641, 2.057, 10.526], [2.375, 7.569, 8.297], [2.247, 7.371, 5.496], [4.737, 9.492, 7.195], [8.847, 4.731, 9.923], [0.435, 1.741, 5.659], [0.572, 5.152, 1.1], [10.717, 4.67, 3.738], [0.991, 8.655, 0.08]], "Si": [[10.284, 5.145, 5.241], [7.323, 0.191, 4.869], [1.043, 8.692, 1.696], [9.822, 5.862, 9.216], [3.528, 6.988, 9.353], [6.53, 7.666, 1.264]], "Zn": [[5.006, 4.964, 6.643], [4.981, 0.558, 6.688], [2.35, 9.601, 9.932], [8.347, 8.267, 3.588], [2.903, 1.263, 8.984], [9.299, 2.752, 9.694]]}}, "run_times": ["melt and quench on the learned potential PET-MAD-S 1.6 (with VASP's single points, to correct its pressure), 6 runs (99 to 100 atoms): 1,983 to 4,863 s each on 16 vCPUs (AMD EPYC, Intel Xeon).", "r²SCAN+rVV10 relaxation in VASP, 6 runs (99 to 100 atoms): 1,457 to 5,160 s each on 16 vCPUs (AMD EPYC, Intel Xeon).", "r²SCAN response to a field in VASP, 4 runs (99 to 100 atoms): 1,126 to 3,144 s each on 16 vCPUs (AMD EPYC, Intel Xeon).", "r²SCAN+rVV10 force constants in VASP, 4 runs (99 to 100 atoms): 1,296 to 3,827 s each on 16 vCPUs (AMD EPYC, Intel Xeon).", "r²SCAN+rVV10 elastic constants in VASP, 6 runs (99 to 100 atoms): 2,445 to 6,820 s each on 16 vCPUs (AMD EPYC, Intel Xeon).", "HSE06 levels in VASP, 4 runs (99 to 100 atoms): 257 to 332 s each on 16 vCPUs (AMD EPYC).", "r²SCAN optical spectrum in VASP, 4 runs (99 to 100 atoms): 1,189 to 2,591 s each on 16 vCPUs (AMD EPYC, Intel Xeon)."]}